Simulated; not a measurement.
{"formula": "Ca3Ti2O7", "space_group": "Cmc2_1", "property": "point defect", "of": {"defect": "Cl on O's site", "site": ["O", "8b", 0.1976, 0.1861, 0.5164]}, "method": {"name": "HSE06 supercell at one k-point, with the atoms held where r²SCAN left them after a search in PBEsol, and corrected for its size", "program": "VASP 6.6.1, with our DFT code for the band gap and the permittivities, and pydefect 0.10.1 for the correction", "known_error": "Twenty donors' levels were 0.13 eV from measured ones on average, but the eight deeper than 0.1 eV were 0.3 off and the worst 1.2."}, "notes": ["Only the nearest neighbours are listed, so longer bonds may be left out.", "A shallow level's depth isn't the hybrid's own, since the model takes its mass and permittivity from the study in r²SCAN. In such a compound of Ti, HSE06's gap may be too wide as well as too narrow, and the levels' depths err with it.", "The remaining notes are on the crystal's structure and ground state.", "The gap in r²SCAN is typically 20 to 30% too narrow, by our tests."], "caution": "Some of these results are doubtful; see the notes after them.", "values": {"host_band_gap_eV": 4.06, "stable_charges": [1, 0], "transition_levels": [{"charges": "+1/0", "above_valence_band_eV": 4.06, "below_conduction_band_eV": 0.0, "kind": "shallow donor"}]}, "structure": {"cell": {"a": 19.385, "b": 5.406, "c": 5.451}, "sites": [["Ca", "4a", 0, 0.2462, 0], ["Ca", "8b", 0.1876, 0.2415, 0.0761], ["Ti", "8b", 0.0996, 0.2499, 0.5438], ["O", "4a", 0, 0.3215, 0.5516], ["O", "8b", 0.0843, 0.0388, 0.2446], ["O", "8b", 0.1121, 0.4601, 0.824], ["O", "8b", 0.1976, 0.1861, 0.5164]], "relaxed_in": "r²SCAN", "starting_structure": "a calculated one from the Materials Project"}, "ground_state": {"method": "r²SCAN", "program": "our DFT code", "energy_above_hull_meV_per_atom": 11, "magnetic_order": "none"}, "notes_on_the_results": {"notes": ["Charges from +1 to −1 were calculated, in a supercell of 96 atoms whose images lie 10.9 Å apart. There, at one mean-value k-point, away from Γ, VASP relaxed ten defect structures with PBEsol, and then, with r²SCAN, the best at each charge that the defect held. A relaxation stops, often at its first step in the second functional, once it is predicted to gain under 4 meV more in the first or 8 meV in the second, and that gain is counted. One that runs out of steps may have up to 50 meV left. The size correction (after Kumagai and Oba) uses a static permittivity of 25 to 100 by axis. Of three sites it is on the one that is lowest at a charge of +1, by 0.55 and 1.26 eV in PBEsol. Its other charges were started only there, and on another site its levels may differ. Of the four sites that O has, only three were calculated.", "VASP then ran HSE06 on two of the defect's structures and on the perfect cell, with the atoms held. Those are the states that were stable in r²SCAN or might become so, and the hybrid hasn't tested any other charge. The valence-band top is the perfect cell's highest level, moved by r²SCAN's step from its k-point to the true top, and the gap of 4.1 eV is HSE06's by our DFT code.", "As the Fermi level rises through the gap, the defect's charge goes from +1 to 0. (+1/0) is shallow: no deeper state of its electron was found, and a hydrogen-like model with a calculated band mass of 0.93 free-electron masses binds it by under 0.01 eV. No negative state was found to be stable in the gap.", "Counting from the valence-band top, the study from r²SCAN's energies, in the same gap, has (+1/0) shallow, under 0.01 eV from the conduction-band bottom by a hydrogen-like model.", "At a charge of +1, it has 3 Ca at 2.48 to 2.74 Å, 1 Ti at 2.49 Å and 4 O at 2.95 to 2.99 Å, where O had 1 Ti at 1.94 Å, 3 Ca at 2.28 to 2.43 Å and 4 O at 2.74 to 2.80 Å, and lies 0.3 Å off the site.", "In HSE06 some of the charge is in a band at a charge of 0, so that state is left out.", "At a charge of −1 the extra electrons spread widely from each of the search's usual starting structures that settled in PBEsol, whose conduction band lies too low. So four distorted starting structures were relaxed again at a k-point where that band lies 0.19 eV higher. None gave a settled structure with those electrons localised in the gap. A DX centre isn't ruled out.", "These further numbers aren't settled. A state at a charge of 0 isn't counted, since some of the charge is in a band. If it is counted, then by HSE06's own states, at +1 and 0, (+1/0) lies 0.11 eV inside the conduction band. The energy of so spread an electron depends on the cell. At its one k-point, the perfect crystal's lowest empty level lies 0.23 eV above the conduction-band bottom, and the electron gains up to 0.11 eV by exchange with itself."]}, "run_times": {"this_property": ["Our DFT code, r²SCAN single point (24 atoms, 36 k-points): 16 s on 4 vCPUs (AMD EPYC).", "Our DFT code, HSE06 single point with band energies (24 atoms, 36 k-points, bands at 3 k-points): 1.9 min on 16 vCPUs (AMD EPYC).", "Our DFT code, r²SCAN single point with band energies (24 atoms, 72 k-points, bands at 4 k-points): 28 s on 4 vCPUs (AMD EPYC).", "Our DFT code, r²SCAN DFPT Γ-point phonons, permittivity and Born charges with their ground state (24 atoms, 75 k-points, further k-points of its own for the field's response): 2.0 min on 16 vCPUs (AMD EPYC).", "pydefect, finite-size charge corrections, 13 runs: 2 to 3 s each on 4 vCPUs, summing to 32 s.", "Its runs, timed or not, include those on the perfect crystal, and the semilocal search for the defect's structures."]}}